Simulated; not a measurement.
{"formula": "ZnInAsTe", "space_group": "R3m", "property": "point defect", "of": {"defect": "Al on Zn's site"}, "method": {"name": "HSE06 supercell at one k-point, with the atoms held where r²SCAN+rVV10 left them after a search in PBEsol, and corrected for its size", "program": "VASP 6.6.1, with our DFT code for the band gap and the permittivities, and pydefect 0.10.1 for the correction", "known_error": "Twenty donors' levels were 0.13 eV from measured ones on average, but the eight deeper than 0.1 eV were 0.3 off and the worst 1.2."}, "notes": ["Charges from +1 to −1 were calculated, in a supercell of 48 atoms whose images lie 11.4 Å apart. There, at one mean-value k-point, away from Γ, VASP relaxed eleven defect structures with PBEsol, and then, with r²SCAN+rVV10, the best at each charge that the defect held. A relaxation stops, often at its first step in the second functional, once it is predicted to gain under 4 meV more in the first or 8 meV in the second, and that gain is counted. One that runs out of steps may have up to 50 meV left. The size correction (after Kumagai and Oba) uses a static permittivity of 12.9.", "Only the nearest neighbours are listed, so longer bonds may be left out.", "A shallow level's depth isn't the hybrid's own, since the model takes its mass and permittivity from the study in r²SCAN.", "The remaining notes are on the crystal's structure and ground state.", "Without spin–orbit coupling, a narrow gap in r²SCAN+rVV10 of a compound of Sb, Te, Hg or Tl can be too wide as well as too narrow.", "With spin–orbit coupling a gap in r²SCAN+rVV10 is usually too narrow, so it needn't be nearer the real one than the gap without."], "caution": "Some of these results are doubtful; see the notes after them.", "structure": {"cell": {"a": 4.303, "c": 21.095}, "sites": [["Zn", "3a", 0, 0, 0], ["In", "3a", 0, 0, 0.4875], ["As", "3a", 0, 0, 0.1149], ["Te", "3a", 0, 0, 0.6227]], "relaxed_in": "r²SCAN+rVV10", "starting_structure": "a calculated one, made by putting other elements into a structure from the Materials Project or the Crystallography Open Database and relaxing it with the learned potential PET-OMat"}, "values": {"host_band_gap_eV": 1.01, "stable_charges": [1, 0], "transition_levels": [{"charges": "+1/0", "above_valence_band_eV": 1.01, "below_conduction_band_eV": 0.0, "kind": "shallow donor"}]}, "ground_state": {"method": "r²SCAN+rVV10", "program": "our DFT code", "energy_above_hull_meV_per_atom": 10, "magnetic_order": "none"}, "notes_on_the_results": {"notes": ["VASP then ran HSE06 on two of the defect's structures and on the perfect cell, with the atoms held. Those are the states that were stable in r²SCAN or might become so, and the hybrid hasn't tested any other charge. The valence-band top is the perfect cell's highest level, moved by r²SCAN's step from its k-point to the true top, and the gap of 1.0 eV is HSE06's by our DFT code. These values leave out spin–orbit coupling, which narrows the ground state's gap by 0.19 eV.", "As the Fermi level rises through the gap, the defect's charge goes from +1 to 0. (+1/0) is shallow: no deeper state of its electron was found, and a hydrogen-like model with a calculated band mass of 0.079 free-electron masses binds it by under 0.01 eV. No negative state was found to be stable in the gap.", "Counting from the valence-band top, the study from r²SCAN+rVV10's energies, in the same gap, has (+1/0) shallow, under 0.01 eV from the conduction-band bottom by a hydrogen-like model.", "At a charge of +1, it has 1 As at 2.44 Å and 3 Te at 2.67 Å, where Zn had 1 As at 2.42 Å and 3 Te at 2.65 Å.", "In HSE06 some of the charge is in a band at a charge of 0, so that state is left out.", "At a charge of −1 the extra electrons spread widely from each of the search's usual starting structures that settled in PBEsol, whose conduction band lies too low. So four distorted starting structures were relaxed again at a k-point where that band lies 0.21 eV higher. The lowest structure that kept those electrons localised was relaxed in r²SCAN+rVV10 at the usual k-point, and kept them there too.", "These further numbers aren't settled. A state at a charge of 0 isn't counted, since some of the charge is in a band. If it is counted, then by HSE06's own states, at +1 and 0, (+1/0) lies 0.96 eV inside the conduction band. The energy of so spread an electron depends on the cell. At its one k-point, the perfect crystal's lowest empty level lies 1.22 eV above the conduction-band bottom, and the electron gains up to 0.10 eV by exchange with itself."]}, "run_times": {"this_property": ["Our DFT code, r²SCAN single point, 2 runs (4 atoms): 5 s (108 k-points) and 6 s (392 k-points) on 4 vCPUs.", "Our DFT code, r²SCAN single point with band energies, 5 runs (4 atoms, 196 k-points): from 7 s (bands at 4 k-points) to 19 s (bands at 150 k-points) on 4 vCPUs, summing to 52 s.", "Our DFT code, HSE06 single point with band energies (4 atoms, 196 k-points, bands at 2 k-points): 53 s on 16 vCPUs (AMD EPYC).", "Our DFT code, r²SCAN DFPT Γ-point phonons, permittivity and Born charges with their ground state (4 atoms, 392 k-points, further k-points of its own for the field's response): 73 s on 16 vCPUs (AMD EPYC).", "pydefect, finite-size charge corrections, 12 runs: 2 s each on 4 vCPUs, summing to 24 s.", "Its runs, timed or not, include those on the perfect crystal, and the semilocal search for the defect's structures."]}}